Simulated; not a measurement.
{"formula": "Bi2O3", "space_group": "P2_1/c", "property": "electronic permittivity and Born charges", "method": {"name": "HSE06 perturbation theory, with the ions held, on the structure from r²SCAN", "program": "dft", "known_error": "In our tests of HSE06 on 19 crystals without moments, the electronic permittivity was typically 2% from the measured one, and at worst 35% too low."}, "notes": ["The indices and the reflectance, at normal incidence, hold well below the gap and above the vibrations, and the polarisability is by Clausius and Mossotti's relation. A single permittivity is a mean over directions, and the single index and the reflectance follow from the mean electronic permittivity. The principal indices are listed lowest first, and the birefringence is their spread.", "Tensors have x along a and y in the plane of a and b, and a Born tensor is that of the atom at its site's listed position, with a row for each direction of the field. An element's sites are numbered in the structure's order.", "The structure's stability wasn't tested in HSE06.", "The values leave out spin–orbit coupling.", "The remaining notes are on the crystal's structure and ground state.", "With spin–orbit coupling a gap in r²SCAN is usually too narrow, so it needn't be nearer the real one than the gap without."], "caution": "The crystal's structure or ground state is in some doubt; see the notes after the results.", "values": {"electronic_permittivity": 5.4, "refractive_index": 2.32, "principal_refractive_indices": [2.258, 2.327, 2.386], "birefringence": 0.128, "reflectance_below_the_gap": 0.159, "electronic_polarisability_Å3_per_formula_unit": 12.0, "electronic_permittivity_tensor": [[5.1, 0, 0.02], [0, 5.69, 0], [0.02, 0, 5.41]], "born_charges_e": [{"site": "Bi1", "mean": 4.38, "tensor": [[4.36, 0.92, -0.04], [0.69, 4.77, 0.68], [-0.33, 0.9, 4.0]]}, {"site": "Bi2", "mean": 4.12, "tensor": [[2.85, -0.23, -0.24], [-0.52, 5.3, 0.48], [-0.49, 0.43, 4.2]]}, {"site": "Bi3", "mean": 4.02, "tensor": [[3.05, 0.07, -0.57], [-0.04, 4.42, 0.78], [-0.45, 0.43, 4.59]]}, {"site": "Bi4", "mean": 4.13, "tensor": [[4.2, -0.3, 0.44], [0.21, 3.96, -0.73], [0.92, -0.85, 4.22]]}, {"site": "O1", "mean": -2.73, "tensor": [[-2.77, -1.2, -0.21], [-0.86, -3.0, 0.88], [-0.53, 0.72, -2.4]]}, {"site": "O2", "mean": -2.85, "tensor": [[-2.06, -0.21, 0.3], [-0.17, -3.59, -0.39], [0.63, -0.18, -2.89]]}, {"site": "O3", "mean": -2.63, "tensor": [[-2.46, 0.88, -0.32], [0.94, -2.43, 0.31], [-0.53, 0.45, -2.98]]}, {"site": "O4", "mean": -3.07, "tensor": [[-2.64, 0.45, 0.41], [0.22, -4.2, 0.48], [0.66, 0.29, -2.36]]}, {"site": "O5", "mean": -2.8, "tensor": [[-1.55, -0.81, 0.11], [-0.95, -3.49, -0.08], [-0.54, -0.29, -3.36]]}, {"site": "O6", "mean": -2.57, "tensor": [[-2.97, 0.16, 0.11], [0.03, -1.74, 0.34], [0.65, 0.15, -3.02]]}]}, "measured": ["Measured on Bi2O3 (monoclinic, P21/c): refractive index 2.45 (at 589 nm, only one index listed)."], "structure": {"cell": {"a": 9.309, "b": 7.342, "c": 10.114, "beta": 102.54}, "sites": [["Bi", "4e", 0.073, 0.1275, 0.1643], ["Bi", "4e", 0.2103, 0.5943, 0.0732], ["Bi", "4e", 0.2909, 0.1152, 0.9335], ["Bi", "4e", 0.4149, 0.5958, 0.8189], ["O", "4e", 0.0712, 0.1324, 0.825], ["O", "4e", 0.2163, 0.5614, 0.5748], ["O", "4e", 0.2217, 0.0466, 0.3434], ["O", "4e", 0.2683, 0.1966, 0.6136], ["O", "4e", 0.3068, 0.6419, 0.2838], ["O", "4e", 0.4187, 0.6481, 0.0304]], "relaxed_in": "r²SCAN", "starting_structure": "a calculated one from the Materials Project"}, "ground_state": {"method": "r²SCAN", "program": "dft", "energy_above_hull_meV_per_atom": 10, "magnetic_order": "none"}, "notes_on_the_results": {"notes": ["The remaining notes are on the crystal's structure and ground state.", "The crystal lies 10 meV per atom above another structure of this formula, a measured one (COD 1526458) in space group P2_1/c too but with its atoms arranged differently.", "The ground state's band edges weren't searched for again with spin–orbit coupling, so its gap with that may be too wide.", "Without spin–orbit coupling, a wide gap in r²SCAN of an oxide of Bi is typically within about 10% of the measured edge of absorption."]}, "run_times": {"this_property": ["HSE06 single point (40 atoms, 8 k-points): 56 s on 16 vCPUs (Intel Xeon).", "HSE06 DFPT permittivity and Born charges with their ground state (40 atoms, 8 k-points, further k-points of its own for the field's response): 4.3 min on 32 vCPUs (AMD EPYC).", "Together these used 2.6 vCPU-hours."]}}